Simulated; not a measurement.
{"formula": "CsKSiTeS2", "space_group": "C2/m", "property": "band gap", "method": {"name": "HSE06, without phonons or spin–orbit coupling, but for the values that name the coupling", "program": "dft", "known_error": "In our tests on 150 semiconductors to which it gave 1 to 4 eV, HSE06 missed the measured gap by 0.3 eV on average, and was up to about 1 eV too narrow in ionic ones."}, "notes": ["HSE06's band edges were sought on its k-mesh, at points where the ground state's bands lie at or near their edges, and where its own levels pointed to a narrower gap. So a place that symmetry doesn't fix is usually taken from those bands, and is only rough.", "The change that spin–orbit coupling makes to the gap is from HSE06 made self-consistent with it.", "In our tests on 16 gaps under 4 eV, HSE06 with the coupling was 0.2 eV narrower than measured on average, and it can be 1 eV narrower in an ionic crystal.", "Coordinates of k are in the reciprocal axes of the conventional cell."], "structure": {"cell": {"a": 13.834, "b": 7.063, "c": 10.283, "beta": 127.68}, "sites": [["Cs", "4i", 0.2287, 0, 0.8489], ["K", "4i", 0.4265, 0, 0.625], ["Si", "4i", 0.1169, 0, 0.1741], ["Te", "4i", 0.1104, 0, 0.4078], ["S", "4g", 0, 0.2283, 0], ["S", "4i", 0.2903, 0, 0.2352]], "relaxed_in": "r²SCAN+rVV10", "starting_structure": "a calculated one from the Open Quantum Materials Database"}, "values": {"band_gap_eV": 2.88, "gap_type": "indirect", "valence_top_at": "zone-boundary point k = (1, 0, 0)", "conduction_bottom_at": "zone-boundary point k = (1, 0, −0.5)", "least_direct_gap_eV": 3.09, "least_direct_gap_at": "near k = (0.64, 0, 0.03)", "band_gap_with_spin_orbit_eV": 2.81, "least_direct_gap_with_spin_orbit_eV": 2.96}, "ground_state": {"method": "r²SCAN+rVV10", "program": "dft", "energy_above_hull_meV_per_atom": 12, "band_gap_eV": 2.32, "band_gap_with_spin_orbit_eV": 2.26, "magnetic_order": "none"}, "run_times": {"this_property": ["HSE06 single point with band energies, 2 runs (12 atoms): 10 s (12 k-points, bands at 2 k-points) and 24 s (30 k-points, bands at 6 k-points) on 16 vCPUs (Intel Xeon).", "HSE06+SOC single point with band energies (12 atoms, 12 k-points, bands at 2 k-points): 34 s on 16 vCPUs (AMD EPYC).", "Together these used 18 vCPU-minutes."]}}